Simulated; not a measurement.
{"formula": "Cr3(PO4)2", "space_group": "P2_1/c", "property": "refractive index and optical absorption", "method": {"name": "r²SCAN+U by independent particles, moved to HSE06's gap, without excitons, local fields, phonons or spin–orbit coupling", "program": "dft", "known_error": "We have no test on magnets, and in our tests on 54 other crystals with direct gaps over 1.2 eV, it missed the refractive index measured below the gap by 3% on average."}, "notes": ["In a magnet one shift for all transitions is crude, and those within an ion's own shell, which colour many such crystals, are missing.", "The onsets share the error of HSE06's gap. In our tests on 44 magnetic insulators of 3d metals, HSE06 missed the measured gap, mostly an edge of absorption, by 0.7 eV on average, and was usually too wide.", "The remaining notes are on the crystal's structure and ground state.", "In our tests on oxides, the gap in r²SCAN with a U missed measured ones by 0.5 eV on average, and was about as often too wide as too narrow.", "r²SCAN+U can choose the wrong magnetic order, or give one to a crystal that really has none."], "caution": "The crystal's structure or ground state is in some doubt; see the notes after the results.", "values": {"refractive_index_at_long_wavelengths": 1.74, "electronic_permittivity": 3.02, "refractive_index_at_589_nm": 1.76, "refractive_index_at_589_nm_by_polarisation": {"at 20° from c": 1.73, "at 17° from a": 1.77, "along b": 1.78}, "birefringence_at_long_wavelengths": 0.044, "birefringence_at_589_nm": 0.047, "abbe_number": 45, "onset_of_direct_absorption_at_1_per_μm_eV": 4.02, "onset_above_band_gap_eV": 0.08, "onset_of_direct_absorption_at_10_per_μm_eV": 4.07, "direct_absorption_at_589_nm_per_μm": 0, "efficiency_of_an_ideal_solar_cell_0.5_μm_thick_by_direct_absorption_percent": 0.0}, "structure": {"cell": {"a": 4.97, "b": 9.514, "c": 8.099, "beta": 126.84}, "sites": [["Cr", "2a", 0, 0, 0], ["Cr", "4e", 0.2042, 0.1217, 0.6505], ["P", "4e", 0.3421, 0.6814, 0.3496], ["O", "4e", 0.0971, 0.5842, 0.1629], ["O", "4e", 0.2171, 0.6696, 0.817], ["O", "4e", 0.3124, 0.1768, 0.1141], ["O", "4e", 0.3835, 0.6154, 0.5397]], "relaxed_in": "r²SCAN+U (U = 1 eV on Cr)", "starting_structure": "a calculated one from the Materials Project"}, "ground_state": {"method": "r²SCAN+U", "program": "dft", "energy_above_hull_meV_per_atom": 41, "magnetic_order": "antiferromagnetic"}, "notes_on_the_results": {"notes": ["Every transition is moved up by 1.86 eV, which makes the least direct gap 4.02 eV, as in HSE06. The band gap in HSE06 is 3.94 eV, and without phonons nothing is absorbed between the two.", "The transition across r²SCAN+U's least direct gap is weak: its Kane energy 2|p|²/m is 0.02 eV, as a mean over polarisations. Several states lie at each end, and the Kane energy is summed over those at one end. No transition at that point up to 3.0 eV higher has a mean Kane energy of 1 eV. But absorption is strong just above that gap, so the transition across the least direct gap doesn't describe the edge.", "The polarisations' onsets lie close together: their spread, from where one reaches 1 per μm to where all do, is 0.03 eV.", "Up to 11 eV, the mean ε₂, smoothed, has peaks of 0.53 at 4.1 eV, 0.65 at 6.0 eV, 1.8 at 7.8 eV and 3.3 at 10.1 eV.", "The remaining notes are on the crystal's structure and ground state.", "The crystal's relaxation moved far from the starting structure."]}, "run_times": {"this_property": ["HSE06 single point with band energies (52 atoms, 16 k-points, bands at 1 k-point, spin-polarised): 1.9 min on 32 vCPUs (AMD EPYC).", "r²SCAN+U single point with independent-particle optics, 2 runs (52 atoms, 60 k-points, spin-polarised): 4.3 min (1 k-point for the optics, 130 empty bands) and 77 min (199 empty bands) on 16 vCPUs (AMD EPYC).", "Together these used 23 vCPU-hours."]}}